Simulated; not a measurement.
{"formula": "CrSnGeO6", "space_group": "P4_2nm", "property": "electric field gradients and quadrupole couplings", "method": {"name": "r²SCAN+U (U = 1 eV on Cr)", "program": "dft", "known_error": "In our tests on 74 crystals, none a known magnet or with a U, 83 quadrupole couplings lay typically 10% from the measured ones, but small ones can be far off, and in four salts with nearly degenerate d orbitals Fe's Mössbauer splittings were mostly 1.6 to 3 times too large."}, "notes": ["The gradients are for atoms at rest. Vzz is the tensor's principal value of largest size. A coupling is the size of eQVzz/h, for the isotope's tabulated quadrupole moment Q (Stone, IAEA, INDC(NDS)-0833, 2021). A site's number counts its element's sites in the structure's order.", "Spin–orbit coupling is left out, which can move the gradients at and beside Sn. In our tests it moved some heavy elements' by next to nothing, and Bi's in Bi₂Se₃ by over half.", "The gradients are those of the magnetic state, whose order, uneven filling of the orbitals or slight distortion can give a site a gradient or an asymmetry that the structure's symmetry forbids. Where it makes a site's atoms differ, the largest is given. An NQR line leaves out the hyperfine field of that order, which would split it.", "The remaining notes are on the crystal's structure and ground state.", "r²SCAN+U can choose the wrong magnetic order, or give one to a crystal that really has none."], "caution": "The crystal's structure or ground state is in some doubt; see the notes after the results.", "values": {"sites": {"Cr": {"Vzz_1e21_V_per_m2": -9.61, "asymmetry": 0.28, "isotope": "53Cr", "quadrupole_coupling_size_MHz": 34.8, "highest_NQR_line_MHz": 17.7}, "Sn": {"Vzz_1e21_V_per_m2": 5.97, "asymmetry": 0.04}, "Ge": {"Vzz_1e21_V_per_m2": 2.11, "asymmetry": 0.35, "isotope": "73Ge", "quadrupole_coupling_size_MHz": 10.0, "highest_NQR_line_MHz": 1.65}, "O1": {"Vzz_1e21_V_per_m2": -9.12, "asymmetry": 0.26, "Vzz_axis": "at right angles to c", "isotope": "17O", "quadrupole_coupling_size_MHz": 5.64, "highest_NQR_line_MHz": 1.67}, "O2": {"Vzz_1e21_V_per_m2": -7.86, "asymmetry": 0.44, "Vzz_axis": "at right angles to c", "isotope": "17O", "quadrupole_coupling_size_MHz": 4.87, "highest_NQR_line_MHz": 1.41}, "O3": {"Vzz_1e21_V_per_m2": -9.87, "asymmetry": 0.54, "Vzz_axis": "at right angles to c", "isotope": "17O", "quadrupole_coupling_size_MHz": 6.11, "highest_NQR_line_MHz": 1.74}}}, "structure": {"cell": {"a": 4.521, "c": 9.034}, "sites": [["Cr", "2a", 0, 0, 0], ["Sn", "2a", 0, 0, 0.3318], ["Ge", "2a", 0, 0, 0.6669], ["O", "4c", 0.1833, 0.1833, 0.8306], ["O", "4c", 0.2022, 0.2022, 0.5091], ["O", "4c", 0.2043, 0.2043, 0.1575]], "relaxed_in": "r²SCAN+U (U = 1 eV on Cr)", "starting_structure": "a calculated one from the Alexandria database"}, "ground_state": {"method": "r²SCAN+U", "program": "dft", "energy_above_hull_meV_per_atom": 61, "magnetic_order": "ferromagnetic", "kind_of_order_is_decided_in_this_method": false}, "notes_on_the_results": {"notes": ["By Löwdin's projections, O1's p orbital along the axis of Vzz holds 1.83 electrons, and the two across it 1.61 each on average; O2's p orbital along the axis of Vzz holds 1.77 electrons, and the two across it 1.61 each on average; O3's p orbital along the axis of Vzz holds 1.82 electrons, and the two across it 1.60 each on average. These counts move charge from anions to cations, so they compare only between sites with like neighbours, and to about 0.03 electron. In our tests such counts followed large changes of a gradient, but not always those of about 10%.", "The remaining notes are on the crystal's structure and ground state.", "The magnetic order is undecided, since the lowest states are too close to rank with confidence.", "The gap depends on the order: in r²SCAN+U and on the same k-points, another state, with opposed spins and no net moment, has a gap that is 0.25 eV wider.", "The electrons with a U may settle in several states, and this is the lowest that a search found in this cell.", "In our tests on oxides of tetravalent or pentavalent Cr, so narrow a gap in r²SCAN with a U was typically a quarter of HSE06's. So it may be several times too narrow, though the only one that we could set against measurement was too wide."]}, "run_times": {"this_property": ["r²SCAN+U single point with electric field gradients (18 atoms, 200 k-points, spin-polarised): 81 s on 4 vCPUs (AMD EPYC).", "r²SCAN+U single point (18 atoms, 200 k-points, spin-polarised): 90 s on 4 vCPUs (AMD EPYC).", "Together these used 11 vCPU-minutes."]}}